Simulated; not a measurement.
{"formula": "TlHgO", "space_group": "C2/m", "property": "spin–orbit splittings at the band edges", "method": {"name": "r²SCAN with spin–orbit coupling", "program": "dft", "known_error": "In our tests on 11 semiconductors with no atom heavier than tellurium, r²SCAN's split-off energies were typically 5% under the measured ones (in Carrier and Wei, arXiv:cond-mat/0403409), while its gaps are usually too narrow, and its spin splittings have had only one test against measurement (Sakano et al., arXiv:1205.3005)."}, "notes": ["The bands, and so the gap, were made self-consistent with spin–orbit coupling, with no atom moved.", "The crystal has an inversion, which with time reversal keeps every level twofold, so no band's spins are split.", "Coordinates of k are in the reciprocal axes of the conventional cell."], "caution": "The crystal's structure or ground state is in some doubt; see the notes after the results.", "values": {"r²SCAN_gap_without_the_coupling_eV": 0.75, "r²SCAN_gap_with_the_coupling_eV": 0.72, "valence_top_at": "near k = (1, 0.26, 0)", "conduction_bottom_at": "zone-boundary point k = (0.5, 0.5, 0)", "valence_spin_splitting_meV": 0, "valence_spin_splitting_coefficient_α_eV_Å": 0, "conduction_spin_splitting_meV": 0, "conduction_spin_splitting_coefficient_α_eV_Å": 0}, "structure": {"cell": {"a": 14.622, "b": 3.594, "c": 5.257, "beta": 91.54}, "sites": [["Tl", "4i", 0.1858, 0, 0.2461], ["Hg", "4i", 0.4355, 0, 0.3304], ["O", "4i", 0.3348, 0, 0.0532]], "relaxed_in": "r²SCAN+rVV10", "starting_structure": "a calculated one from the Open Quantum Materials Database"}, "ground_state": {"method": "r²SCAN+rVV10", "program": "dft", "energy_above_hull_meV_per_atom": 33, "magnetic_order": "none"}, "notes_on_the_results": {"notes": ["Without the coupling, neither edge is a threefold level that lies clear of the other bands, so no split-off energy is given.", "The remaining notes are on the crystal's structure and ground state.", "At its size, the gap in r²SCAN+rVV10 is typically 20 to 40% too narrow, by our tests, and can be under half the real one."]}, "run_times": {"this_property": ["r²SCAN single point, 2 runs (6 atoms): 9 s (80 k-points) and 19 s (288 k-points) on 4 vCPUs (Intel Xeon).", "r²SCAN single point with band energies (6 atoms, 162 k-points, bands at 242 k-points): 10 s on 16 vCPUs (Intel Xeon).", "r²SCAN single point with band energies, 3 runs (6 atoms, 162 k-points): from 9 s (bands at 17 k-points) to 13 s (bands at 30 k-points) on 4 vCPUs (Intel Xeon), summing to 34 s.", "r²SCAN+SOC single point with band energies (6 atoms, 135 k-points, with a search for the band edges over many further k-points): 15 s on 16 vCPUs (Intel Xeon).", "Together these used 11 vCPU-minutes."]}}